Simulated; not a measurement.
{"film": "ZrSi2", "face": "ZrSi₂(021)", "precursor": "ZrCpCl3", "co_reactants": ["Si2Cl6", "H2"], "abbreviations": {"CpH": "cyclopentadiene, C5H6", "Cp": "cyclopentadienyl, C5H5"}, "about": "A calculated cycle of thermal atomic layer deposition (ALD), in growth on one face of the film itself, so it says nothing of nucleation on another material. Its values are calculated, and use a measurement only where they say so. The precursor and the process may never have been tried, and volatility wasn't calculated. * marks an adsorbed species, (g) a gas and (s) a solid. Formulas show which atoms are joined, and no multiple bonds.", "caveat": "In rev-vdW-DF2's tests of this slab with Cl, CO and an adatom, a finer k-mesh than the energies' moved an energy of adsorption by up to 0.02 eV (1.3%), a wider cell (where the site was the same) by 0.03 eV (2.3%), and more held layers by 0.10 eV (7.1%), where the percentages are of those energies' mean size. By rev-vdW-DF2's static energies this ending would take up more Si even at the film's Si-poor limit, so a lone fragment here binds to a face that would probably be partly covered.", "series": ["Thermal ALD on ZrSi₂(021) with Si2Cl6 and then H2, in which the metal's precursor changes", "Thermal ALD on ZrSi₂(021) from ZrCpCl3, in which the co-reactant changes", "Thermal ALD from ZrCpCl3 and Si2Cl6 and then H2, in which the film or its face changes"], "conditions": "ZrCpCl3 at 10 Pa for 2 s, then Si2Cl6 at 100 Pa for 10 s, then H2 at 100 Pa for 10 s, each followed by 5 s in vacuum.", "method": {"slab": "The slab was cut from the crystal at rev-vdW-DF2's lattice (a = 3.698, b = 14.789, c = 3.674 Å), and is 8.9 Å thick, with its lowest 56% of atoms held and Si outermost. In rev-vdW-DF2 it had the lowest surface energy, by only 2.8%, of 36 endings of 9 low-index faces that aren't polar, each in its smallest cell, at chemical potentials midway between those of the film's equilibria with its two neighbouring solids.", "dft": "Plane-wave PAW DFT in our DFT code. Each adsorbed fragment and each step was calculated alone on a slab about 11 to 14 Å wide. Learned potentials proposed poses and paths, and rev-vdW-DF2 gave the structures and the adsorbates' harmonic vibrations. r²SCAN+rVV10, optB88-vdW and RPBE are single points on those. optB88-vdW is close kin to rev-vdW-DF2, so their agreement shows little. RPBE has no dispersion, and can leave a molecule unbound on those structures, which acts as a false barrier to its landing, so its kinetics means little for bulky precursors.", "network": "The steps were listed by rule: the loss of each ligand, the scissions of small fragments, chosen transfers of H and of ligands, and the ways to volatile products. A step outside that list may be faster. A metal complex or silane that any of our cycles doses is taken only in the pose in which it lands, even where a step makes it on the face. Some have a form that is lower by 0.2 to about 2 eV, so such a step can be far too slow. A larger ligand breaks down only by the one or two routes that a rough search with the learned potential PET-MAD found easiest, and takes H in one order. That choice matters: for one Ru precursor, adding other cycles' carbon fragments cut the growth 7 to 600 times, and the precursor's own deposition thousands of times.", "rates": "Harmonic transition-state theory, on the adsorbates' own modes less a saddle's lowest, with those under 50 cm⁻¹ raised to that, and ideal gases with their full entropy. There's no tunnelling, and equivalent paths count once. Diffusion and a molecule's landing in its adsorbed state are assumed to have no barrier. An atom joins or leaves a solid, with no barrier, as a bare adatom. On a flat face a lone one usually lies well above the solid, so the last ligand may leave more easily at a real step or island. A metal atom can also do so with one of the face's O, as at a kink, and in a further run with one halogen. Either can give etching, which may or may not be real. Where DFT's layers of a compound film's own elements, or of Al or Zn, gather into islands, atoms also pass straight between those and the solids, which can speed etching as well as growth, though a step's values are a lone adatom's. Other atoms first have to leave theirs.", "simulation": "Our own mean-field rate equations, with 15 sites a nm² and nothing fitted to measurements, ran from the clean face for up to 100 cycles. Residues can go on building up for thousands, so even a growth that isn't marked as still changing may later fall, or stop. By-products never return, one with a metal, Si or B but no C or H leaves no faster than its vapour pressure in that functional allows (where it isn't also a reactant, and the calculated solids and 100 Pa of O2 can make it up; RPBE's is often many powers of ten above the others', and can give false etching), and the face keeps its structure. In a cycle, residues stay on top and block the face, and a solid that their chemical potentials favour is only noted. The precursor was also run by itself, on the steps that all its cycles on this face share, and once more with its metal's carbides, nitrides, oxides and phosphides free to grow and one atomic layer of the film within reach. Any carbon of its own can also become graphite, with no barrier, in a third such run, and in no other. In those three its own O, and its N except on a nitride, are crowded as its other fragments are. No other solid has a surface of its own, so the model can miss the growth of an oxide that ends a real window. The cycles ended sooner only where they repeated exactly, or were very slow to integrate. Any others are marked as still changing if their deposit varied by over 5% plus 0.005 atoms a nm² in the last 30, unless they swing. A swing's mean can depend on the time steps. The metal and each calculated compound of the film's two elements can grow, with no barrier to nucleation or to mixing, though a bare metal atom reaches a compound only through its pure solid, and one atomic layer of the earlier film can react in each cycle, or in the whole of a reactant's run by itself. Many windows rest on that depth. Si or B that nothing takes up stays adsorbed, so its dose limits itself by assumption. Bare foreign adatoms that are under 1e-20 a site name no solid, unless the face also holds islands of them, or bare carbon chains.", "crowding": "A fragment's binding weakens as in DFT's layers of it, or of one with the same two or more atoms other than H, and steeply beyond the densest, which a small cell can make too sharp for a large ligand. Any other, and NH3, is raised by the layer's spreading pressure times its van der Waals footprint, and if it's volatile by at most its binding. Any attraction in DFT's layers is left out, unless single atoms gather into islands. A gas with a calculated vapour pressure counts as volatile above 1e-4 Pa, a sharp switch that can itself start or stop the growth. Only this cycle's own layers lend their curves, so another cycle on this face may crowd the same fragment differently. A molecule that may lie on top of the layer takes almost no room, so one that evaporates slowly can pile up past a layer. A metal complex's saddle is raised as its reactants are, and any other by the mean of its two sides. There are no hydrogen bonds between unlike species, so NH3 and H2O are hindered too much. In 5678 of our rev-vdW-DF2 calculations of a fragment or a saddle in a layer of another, made after this rule was chosen, the mean rise was 0.52 eV, and 0.80 eV by this rule, whose mean error was 0.50 eV (77% of the rises' mean size). 40% of those layers were of O, CO, Cl or F, and 75% on pure metals. A full layer can jam, since a step's products need their whole size in it, which can give a false lack of growth. Growth can be very sensitive to those sizes: making one residue 7% smaller cut one cycle's a hundredfold, and giving fragments that differ only in H their own sizes, in place of one, moved some onsets by over 200 K, in several functionals alike. The model also assumes that H crowds only H, that bare metal atoms crowd only each other, that a co-reactant's own O, N, halogen, Si, B, Al or Zn species crowd only each other (but for O beside a halide or oxide precursor), and that all the rest crowd each other. In DFT's layers those groups do crowd each other. The assumption stands in for a real layer's defects and for reactions on top of it, so the groups' amounts can add up to more than a real face holds. One further run has a single group. Where a layer was calculated in two cells, and its lone fragment binds more strongly in the wider one than in the narrower, that gain is left out, as is any smaller repulsion."}, "checks_against_measurements": ["This model missed our pass mark against published processes (70% of each outcome right, and temperatures within 50 K, better than guessing their median and 75% in order). So did an earlier version, whose cases guided its changes. It ran at its own doses, on flat faces, and is fitted to no case, but wasn't built blind to any. Growth counted, self-limited or not, at any temperature that the paper tried, unless one foreign solid stayed favoured. The figures are rev-vdW-DF2's. Its new cases are too few for a pass. Of 6 processes that grew the metal, it grew it in 3, but all of those are just old cases with one more dose. In 6 that grew an oxide or a nitride, it grew no metal, but nothing else either. For 7 precursors, its temperatures of decomposition were a mean 219 K from the published ones (42% of the absolute temperature; +162 K with its sign), or 120 K (23%; +40 K) if their carbon can become graphite, against 85 K for guessing their median. Many of the published ones are only upper bounds, and one is disputed. On the old cases, which are no test of the changes, it grew the metal in 19 of the 24 that did (RPBE in 4, and rev-vdW-DF2 in 2 if every adsorbate crowds every other), and wrongly in 3 of the 11 that didn't. It was off by 78 K (16%; +58 K) in 18 lowest reported temperatures of growth, against 47 K for guessing, and by 267 K (50%; +255 K) in 8 of decomposition, or 126 K (24%; +37 K) with graphite, against 86 K. Temperatures outside 50 to 650 °C count as those ends, and without graphite 9 of the 15 precursors didn't decompose below 650 °C. Most of the processes that grew the metal burn the ligands of Ru, Rh or Ir, and none confirms the model's growth from a chloride, or of a silicide or an aluminide.", "The model also missed our pass mark on published processes for Co, Cu, Ni, Pt, W and four nitrides, with no silicide or aluminide among them. They were listed beforehand, but the model was then changed after runs on closely related cycles, and a few weren't calculated. In rev-vdW-DF2 it grew the metal in 13 of 15 that did (7 if every adsorbate crowds every other, and 4 in RPBE), though two of those were only a Cu precursor's own decomposition. The count stayed at 13 until more of nitrogen's steps were added, which made it 14, but that came after these results had been seen, so the gain is no test. It grew the metal in just 2 of 12 more that had been set aside as poorer tests. It grew a conducting nitride in 2 of 10 that did, and only from 450 °C. Of 28 that gave an oxide, another nitride or nothing, it wrongly grew the conductor in 11 (4 with that crowding), and nothing in 14. With O₂ or O₃ as the only co-reactant, all 12 processes of Co, Cu, Ni and W really gave oxides, but it gave the metal in 7. It was off by a mean 122 K (23% of the absolute temperature; +89 K with its sign) in 11 lowest reported temperatures of growth, most of all on the nitrides, against 79 K for guessing their median. In 11 temperatures of decomposition, many only bounds and none on Cu or Ni, it was off by 264 K (51%; +264 K), or 135 K (26%; +84 K) with graphite, against 66 K. Those figures count as 650 °C the 2 that didn't grow below that, and the 7 that didn't decompose (1 with graphite).", "Against the tabulated enthalpies of 26 whole reactions of 12 precursors (halides, carbonyls and RuO₄), for each molecule of precursor, the mean absolute error was 1.57 eV (47% of the mean size) in rev-vdW-DF2, 1.59 (47%) in r²SCAN+rVV10, 1.94 (57%) in optB88-vdW and 1.76 (52%) in RPBE. Every one was too far uphill in every method, so the methods' spread doesn't show this error. VASP repeated three of them in all but RPBE, and was a further 0.05 to 0.36 eV uphill (2% to 13% of the error). In rev-vdW-DF2, 93 differences between them of over 0.3 eV (5.1 on average) were 15% off, and 95% had the right sign. So rev-vdW-DF2 missed our pass mark (0.5 eV and 15%). For 3 that burn two precursors' ligands, the mean absolute error was 5.53 eV (8.9% of the mean size) in rev-vdW-DF2, 4.46 (7.1%) in r²SCAN+rVV10, 5.67 (9.1%) in optB88-vdW and 4.88 (7.8%) in RPBE. So rev-vdW-DF2 missed our pass mark (the same).", "Against 15 barriers of small molecules on Ru, Rh, Ir and NiAl, derived from measurements (three are those of functionals that match molecular beams, one of them RPBE), the mean absolute error was 0.41 eV (46% of the mean size) in rev-vdW-DF2, 0.50 (55%) in r²SCAN+rVV10, 0.35 (39%) in optB88-vdW and 0.16 (18%) in RPBE. On average rev-vdW-DF2 put the 7 from the gas 0.56 eV (77%) too low, the 5 splittings on the surface 0.29 eV (31%) too low and the 3 recombinations 0.28 eV (22%) too high. In rev-vdW-DF2, 29 differences between them of over 0.2 eV (0.87 on average) were 58% off, and 86% had the right sign. So rev-vdW-DF2 missed our pass mark (0.2 eV and 25%, with differences under 50% off and 85% right in sign). RPBE met it. Trends between faces are barely tested. No measured case had a halogen, a precursor or a large ligand, or was on Mo or a silicide.", "Against 9 binding energies of H, O and small molecules on Ru, Rh and Ir, derived from measurements, the mean absolute error was 0.33 eV (29% of the mean size) in rev-vdW-DF2, 0.49 (43%) in r²SCAN+rVV10, 0.33 (29%) in optB88-vdW and 0.29 (25%) in RPBE. In rev-vdW-DF2, all of them were too strong. RPBE's error is mostly that of NH₃ and two alkanes, which it binds too weakly or not at all. In rev-vdW-DF2, 7 differences between them of over 0.2 eV (0.61 on average) were 25% off, and 100% had the right sign. So rev-vdW-DF2 missed our pass mark (0.2 eV and 25%, with differences under 50% off and 85% right in sign). Trends between faces are barely tested. No measured case had a halogen, a precursor or a large ligand, or was on Mo or a compound."], "this_network": {"fragments": 83, "steps": {"with a saddle": 113, "with no saddle on their lowest proposed path": 1, "with an estimated top": 3, "dropped, since a fragment of theirs falls apart by itself": 1}, "layers": 14}, "how_steps_are_given": "Each functional's list is the reaction energy and the barrier (electronic, in eV), and log10 of the rate constant per second at 200, 300 and 400 °C. All are for the bare face, and count from reactants that lie apart, so crowding changes them. A rate is the constant times each reactant's coverage, and a landing's is for one site at its dose's pressure. The bonds and the prefactor are rev-vdW-DF2's, and the prefactor goes with the electronic barrier at 300 °C. The lists of fastest steps rank only scissions, chosen transfers and desorption, and not additions or most other reverse steps, which may be faster.", "cycle": {"simulation": "rev-vdW-DF2's at 400 °C", "outcome": "no growth of ZrSi2, with solid C favoured", "route": "A closed route for one unit of film, which doesn't run at any useful rate. It's pieced together from the commonest steps in any of that simulation's cycles, with a preference for taking up a co-reactant and for ordinary by-products.", "net": {"reaction": "ZrCpCl3(g) + Si2Cl6(g) + 7 H2(g) → ZrSi2(s) + 5/2 C2H4(g) + 9 HCl(g)", "electronic energy, and free energy at 200, 300 and 400 °C with each gas at 1 bar, in eV": {"rev-vdW-DF2": [7.8, 5.96, 5.52, 5.09], "r²SCAN+rVV10": [8.28, 6.44, 6.0, 5.57], "optB88-vdW": [8.43, 6.6, 6.15, 5.73], "RPBE": [6.96, 5.12, 4.68, 4.25]}, "agreement": "The functionals agree on the sign at 300 °C, where they differ by up to 1.47 eV, or 26% of its mean size."}, "doses": [{"dose": "ZrCpCl3", "sum": "ZrCpCl3(g) + 2 Si* → ZrSi2(s) + 5/3 CCC* + H2(g) + 3 HCl(g)", "steps": [{"step": "ZrCpCl3(g) → ZrCpCl3*", "rev-vdW-DF2": [-1.55, 0.0, 3.7, 3.7, 3.6], "r²SCAN+rVV10": [-1.54, 0.0, 3.7, 3.7, 3.6], "optB88-vdW": [-1.6, 0.0, 3.7, 3.7, 3.6], "RPBE": [0.1, 0.1, -3.5, -3.0, -2.7]}, {"step": "ZrCpCl3* → ZrCpCl2* + Cl*", "rev-vdW-DF2": [-1.04, 0.13, 11.3, 11.6, 11.8], "r²SCAN+rVV10": [-1.14, 0.12, 11.5, 11.7, 11.9], "optB88-vdW": [-0.93, 0.16, 11.0, 11.3, 11.6], "RPBE": [-0.81, 0.16, 11.0, 11.3, 11.5], "bonds_at_the_saddle": "Zr–Cl 2.92 Å", "log10_prefactor": 12.8}, {"step": "ZrCpCl2* → ZrCpCl* + Cl*", "rev-vdW-DF2": [0.08, 0.78, 4.5, 6.0, 7.0], "r²SCAN+rVV10": [0.02, 0.9, 3.3, 4.9, 6.1], "optB88-vdW": [0.16, 0.81, 4.2, 5.7, 6.8], "RPBE": [0.0, 0.8, 4.4, 5.8, 6.9], "bonds_at_the_saddle": "Zr–Cl 3.54 Å", "log10_prefactor": 12.8}, {"step": "ZrCpCl* → ZrCl* + (Cp)*", "note": "Its top is the highest of several saddles.", "rev-vdW-DF2": [1.06, 1.75, -4.3, -1.1, 1.1], "r²SCAN+rVV10": [1.1, 1.87, -5.6, -2.2, 0.2], "optB88-vdW": [1.05, 1.71, -3.9, -0.8, 1.4], "RPBE": [1.04, 1.67, -3.5, -0.4, 1.7], "bonds_at_the_saddle": "Zr–C 2.59 Å", "log10_prefactor": 14.3}, {"step": "(Cp)* → cyclo[CCHCHCHCH]* + H*", "rev-vdW-DF2": [-0.56, 1.07, 3.6, 5.3, 6.5], "r²SCAN+rVV10": [-0.57, 1.17, 2.5, 4.4, 5.7], "optB88-vdW": [-0.52, 1.09, 3.3, 5.1, 6.3], "RPBE": [-0.41, 0.96, 4.7, 6.2, 7.3], "bonds_at_the_saddle": "C–H 1.67 Å", "log10_prefactor": 14.7}, {"step": "cyclo[CCHCHCHCH]* → cyclo[CCCHCHCH]* + H*", "times": "1/3", "rev-vdW-DF2": [0.83, 6.5, 7.7, 8.6], "r²SCAN+rVV10": [-0.38, 0.84, 6.4, 7.7, 8.5], "optB88-vdW": [-0.27, 0.92, 5.5, 6.9, 7.9], "RPBE": [-0.27, 0.87, 6.1, 7.4, 8.3], "bonds_at_the_saddle": "C–H 1.52 Å", "log10_prefactor": 15.0}, {"step": "cyclo[CCHCHCHCH]* → CHCHCHCHC*", "times": "2/3", "rev-vdW-DF2": [0.36, 0.97, 4.4, 6.0, 7.2], "r²SCAN+rVV10": [0.25, 1.01, 4.0, 5.7, 6.9], "optB88-vdW": [0.32, 0.98, 4.3, 6.0, 7.1], "RPBE": [0.28, 1.07, 3.3, 5.1, 6.5], "bonds_at_the_saddle": "C–C 2.09 Å", "log10_prefactor": 14.6}, {"step": "cyclo[CCCHCHCH]* → CCHCHCHC*", "times": "1/3", "rev-vdW-DF2": [0.86, 1.14, 1.3, 3.4, 4.8], "r²SCAN+rVV10": [0.83, 1.23, 0.3, 2.5, 4.1], "optB88-vdW": [0.78, 1.07, 2.0, 3.9, 5.3], "RPBE": [0.76, 1.13, 1.4, 3.4, 4.9], "bonds_at_the_saddle": "C–C 2.31 Å", "log10_prefactor": 13.4}, {"step": "CHCHCHCHC* → CHCHC* + C2H2*", "times": "2/3", "rev-vdW-DF2": [-0.56, 0.67, 5.6, 6.8, 7.6], "r²SCAN+rVV10": [-0.6, 0.74, 4.9, 6.1, 7.0], "optB88-vdW": [-0.51, 0.76, 4.7, 6.0, 6.9], "RPBE": [-0.32, 1.0, 2.1, 3.9, 5.1], "bonds_at_the_saddle": "C–C 1.97 Å", "log10_prefactor": 12.7}, {"step": "CCHCHCHC* → CHCHCHC* + C*", "times": "1/3", "rev-vdW-DF2": [-0.61, 0.88, 3.6, 5.2, 6.3], "r²SCAN+rVV10": [-0.61, 0.93, 3.0, 4.6, 5.8], "optB88-vdW": [-0.53, 0.89, 3.5, 5.1, 6.2], "RPBE": [-0.19, 0.98, 2.5, 4.2, 5.5], "bonds_at_the_saddle": "C–C 2.18 Å", "log10_prefactor": 12.9}, {"step": "CHCHCHC* → CHCHC* + CH*", "times": "1/3", "rev-vdW-DF2": [-0.64, 1.27, 0.2, 2.5, 4.1], "r²SCAN+rVV10": [-0.81, 1.3, -0.1, 2.3, 3.9], "optB88-vdW": [-0.67, 1.23, 0.6, 2.8, 4.4], "RPBE": [-0.7, 1.26, 0.4, 2.6, 4.2], "bonds_at_the_saddle": "C–C 2.25 Å", "log10_prefactor": 13.6}, {"step": "CHCHC* → CHCC* + H*", "rev-vdW-DF2": [0.22, 1.46, -0.6, 1.8, 3.6], "r²SCAN+rVV10": [0.15, 1.52, -1.3, 1.2, 3.1], "optB88-vdW": [0.23, 1.52, -1.3, 1.3, 3.1], "RPBE": [0.3, 1.57, -1.9, 0.8, 2.7], "bonds_at_the_saddle": "C–H 1.38 Å", "log10_prefactor": 14.6}, {"step": "CHCC* → CCC* + H*", "rev-vdW-DF2": [0.41, 1.41, -0.7, 1.7, 3.4], "r²SCAN+rVV10": [0.39, 1.49, -1.5, 1.1, 2.9], "optB88-vdW": [0.4, 1.45, -1.1, 1.4, 3.2], "RPBE": [0.48, 1.47, -1.3, 1.2, 3.0], "bonds_at_the_saddle": "C–H 1.51 Å", "log10_prefactor": 14.1}, {"step": "C2H2* → CHC* + H*", "times": "2/3", "rev-vdW-DF2": [0.2, 0.86, 5.6, 6.9, 7.9], "r²SCAN+rVV10": [0.22, 1.01, 4.0, 5.6, 6.8], "optB88-vdW": [0.19, 0.92, 4.9, 6.4, 7.4], "RPBE": [0.35, 0.99, 4.2, 5.8, 6.9], "bonds_at_the_saddle": "C–H 1.53 Å", "log10_prefactor": 14.5}, {"step": "ZrCl* → Zr* + Cl*", "rev-vdW-DF2": [0.65, 1.32, -1.9, 0.5, 2.3], "r²SCAN+rVV10": [0.66, 1.5, -3.7, -1.0, 1.0], "optB88-vdW": [0.72, 1.37, -2.4, 0.1, 1.9], "RPBE": [0.89, 1.64, -5.3, -2.2, -0.1], "bonds_at_the_saddle": "Zr–Cl 3.28 Å", "log10_prefactor": 12.2}, {"step": "CHC* → C2* + H*", "times": "2/3", "rev-vdW-DF2": [-0.05, 1.24, 1.3, 3.4, 4.9], "r²SCAN+rVV10": [-0.19, 1.27, 1.0, 3.1, 4.7], "optB88-vdW": [-0.07, 1.27, 1.1, 3.2, 4.7], "RPBE": [0.05, 1.32, 0.4, 2.7, 4.3], "bonds_at_the_saddle": "C–H 1.63 Å", "log10_prefactor": 14.3}, {"step": "CH* → C* + H*", "times": "1/3", "rev-vdW-DF2": [0.1, 1.62, -3.0, -0.1, 1.9], "r²SCAN+rVV10": [0.07, 1.73, -4.1, -1.1, 1.0], "optB88-vdW": [0.06, 1.6, -2.8, 0.0, 2.0], "RPBE": [0.19, 1.65, -3.4, -0.5, 1.6], "bonds_at_the_saddle": "C–H 1.68 Å", "log10_prefactor": 14.1}, {"step": "C2* + C* → CCC*", "times": "2/3", "rev-vdW-DF2": [0.04, 1.43, -2.0, 0.6, 2.4], "r²SCAN+rVV10": [0.2, 1.71, -5.0, -1.9, 0.3], "optB88-vdW": [0.09, 1.43, -2.1, 0.5, 2.4], "RPBE": [-0.04, 1.44, -2.2, 0.5, 2.3], "bonds_at_the_saddle": "C–C 1.91 Å", "log10_prefactor": 13.1}, {"step": "Cl* + H* → HCl*", "times": "3", "rev-vdW-DF2": [2.0, 2.05, -7.4, -3.5, -0.8], "r²SCAN+rVV10": [2.19, 2.24, -9.5, -5.3, -2.3], "optB88-vdW": [1.99, 2.03, -7.3, -3.4, -0.7], "RPBE": [1.85, 1.85, -5.8, -2.2, 0.3], "bonds_at_the_saddle": "Cl–H 1.30 Å", "log10_prefactor": 14.5}, {"step": "HCl* → HCl(g)", "times": "3", "rev-vdW-DF2": [0.23, 0.23, 12.6, 12.9, 13.1], "r²SCAN+rVV10": [0.24, 0.24, 12.5, 12.8, 13.0], "optB88-vdW": [0.25, 0.25, 12.5, 12.8, 13.0], "RPBE": [-0.18, 0.0, 13.0, 13.1, 13.1], "log10_prefactor": 15.0}, {"step": "2 H* → H2*", "rev-vdW-DF2": [0.97, 1.3, 0.1, 2.5, 4.1], "r²SCAN+rVV10": [1.15, 1.46, -1.6, 1.0, 2.9], "optB88-vdW": [0.96, 1.33, -0.2, 2.1, 3.8], "RPBE": [0.93, 1.29, 0.2, 2.5, 4.1], "bonds_at_the_saddle": "H–H 1.20 Å", "log10_prefactor": 13.8}, {"step": "H2* → H2(g)", "rev-vdW-DF2": [0.14, 0.14, 13.0, 13.1, 13.1], "r²SCAN+rVV10": [0.17, 0.17, 13.0, 13.1, 13.1], "optB88-vdW": [0.11, 0.11, 13.0, 13.1, 13.1], "RPBE": [-0.06, 0.0, 13.0, 13.1, 13.1], "log10_prefactor": 14.3}, {"step": "Zr* → Zr(s)", "reaction_energy_eV": {"rev-vdW-DF2": 0.42, "r²SCAN+rVV10": 0.54, "optB88-vdW": 0.37, "RPBE": 0.44}}, {"step": "1/2 Zr(s) + Si* → 1/2 ZrSi2(s)", "times": "2", "reaction_energy_eV": {"rev-vdW-DF2": -0.78, "r²SCAN+rVV10": -0.8, "optB88-vdW": -0.73, "RPBE": -0.72}}]}, {"dose": "Si2Cl6", "sum": "Si2Cl6(g) → 6 Cl* + 2 Si*", "steps": [{"step": "Si2Cl6(g) → Si2Cl6*", "rev-vdW-DF2": [-0.52, 0.0, 4.7, 4.7, 4.4], "r²SCAN+rVV10": [-0.54, 0.0, 4.7, 4.7, 4.5], "optB88-vdW": [-0.7, 0.0, 4.7, 4.7, 4.6], "RPBE": [0.46, 0.46, -4.9, -3.8, -3.0]}, {"step": "Si2Cl6* → 2 SiCl3*", "note": "Its top isn't a converged saddle, but is held where a learned potential's was. In DFT further bonds parted beyond its top.", "rev-vdW-DF2": [-1.79, 9.9, 10.4, 10.8], "r²SCAN+rVV10": [-1.94, 0.49, 7.8, 8.6, 9.3], "optB88-vdW": [-1.67, 0.38, 8.9, 9.6, 10.1], "RPBE": [-1.19, 0.92, 3.2, 4.9, 6.1], "log10_prefactor": 13.0}, {"step": "SiCl3* → SiCl2* + Cl*", "times": "2", "rev-vdW-DF2": [-0.67, 0.3, 9.2, 9.7, 10.1], "r²SCAN+rVV10": [-0.72, 0.5, 7.1, 8.0, 8.6], "optB88-vdW": [-0.58, 0.37, 8.4, 9.1, 9.6], "RPBE": [-0.63, 0.5, 7.1, 8.0, 8.6], "bonds_at_the_saddle": "Cl–Si 2.75 Å", "log10_prefactor": 12.4}, {"step": "SiCl2* → SiCl* + Cl*", "times": "2", "rev-vdW-DF2": [-0.87, 0.21, 10.0, 10.4, 10.7], "r²SCAN+rVV10": [-0.89, 0.34, 8.7, 9.3, 9.8], "optB88-vdW": [-0.77, 0.26, 9.5, 10.0, 10.3], "RPBE": [-0.78, 0.3, 9.1, 9.6, 10.0], "bonds_at_the_saddle": "Si–Cl 2.30 Å", "log10_prefactor": 12.3}, {"step": "SiCl* → Cl* + Si*", "times": "2", "rev-vdW-DF2": [-0.39, 0.64, 5.8, 7.0, 7.8], "r²SCAN+rVV10": [-0.43, 0.83, 3.8, 5.3, 6.4], "optB88-vdW": [-0.43, 0.59, 6.3, 7.4, 8.2], "RPBE": [-0.15, 0.93, 2.7, 4.4, 5.6], "bonds_at_the_saddle": "Si–Cl 2.58 Å", "log10_prefactor": 12.6}]}, {"dose": "H2", "sum": "5/3 CCC* + 8 H2(g) + 6 Cl* → 5/2 C2H4(g) + 6 HCl(g)", "steps": [{"step": "CCC* → C2* + C*", "times": "5/3", "rev-vdW-DF2": [-0.04, 1.38, -1.0, 1.5, 3.3], "r²SCAN+rVV10": [-0.2, 1.51, -2.3, 0.4, 2.3], "optB88-vdW": [-0.09, 1.35, -0.6, 1.8, 3.5], "RPBE": [0.04, 1.48, -2.0, 0.7, 2.6], "bonds_at_the_saddle": "C–C 1.91 Å", "log10_prefactor": 13.7}, {"step": "H2(g) → H2*", "times": "8", "rev-vdW-DF2": [-0.14, 0.0, 4.8, 4.7, 4.7], "r²SCAN+rVV10": [-0.17, 0.0, 5.1, 5.0, 4.9], "optB88-vdW": [-0.11, 0.0, 4.4, 4.4, 4.5], "RPBE": [0.06, 0.06, 2.6, 2.9, 3.2]}, {"step": "H2* → 2 H*", "times": "8", "rev-vdW-DF2": [-0.97, 0.32, 10.5, 10.9, 11.2], "r²SCAN+rVV10": [-1.15, 0.31, 10.7, 11.1, 11.3], "optB88-vdW": [-0.96, 0.37, 10.1, 10.5, 10.9], "RPBE": [-0.93, 0.36, 10.1, 10.6, 10.9], "bonds_at_the_saddle": "H–H 1.20 Å", "log10_prefactor": 13.8}, {"step": "C2* + H* → CHC*", "times": "5/3", "rev-vdW-DF2": [0.05, 1.29, -0.3, 2.0, 3.6], "r²SCAN+rVV10": [0.19, 1.46, -2.1, 0.6, 2.4], "optB88-vdW": [0.07, 1.34, -0.8, 1.6, 3.3], "RPBE": [-0.05, 1.27, -0.1, 2.2, 3.8], "bonds_at_the_saddle": "C–H 1.63 Å", "log10_prefactor": 13.4}, {"step": "CHC* + H* → C2H2*", "times": "5/3", "rev-vdW-DF2": [-0.2, 0.66, 6.2, 7.4, 8.2], "r²SCAN+rVV10": [-0.22, 0.8, 4.8, 6.2, 7.2], "optB88-vdW": [-0.19, 0.73, 5.4, 6.7, 7.7], "RPBE": [-0.35, 0.64, 6.4, 7.5, 8.3], "bonds_at_the_saddle": "C–H 1.53 Å", "log10_prefactor": 13.2}, {"step": "C2H2* + H* → CH2CH*", "times": "5/3", "rev-vdW-DF2": [-0.07, 0.8, 5.0, 6.4, 7.4], "r²SCAN+rVV10": [0.02, 0.98, 3.1, 4.9, 6.1], "optB88-vdW": [-0.11, 0.84, 4.6, 6.1, 7.1], "RPBE": [-0.15, 0.86, 4.4, 5.9, 7.0], "bonds_at_the_saddle": "C–H 1.58 Å", "log10_prefactor": 13.5}, {"step": "CH2CH* → CH2* + CH*", "times": "5/3", "rev-vdW-DF2": [-0.15, 0.94, 3.8, 5.4, 6.5], "r²SCAN+rVV10": [-0.27, 1.0, 3.0, 4.8, 6.0], "optB88-vdW": [-0.13, 0.96, 3.5, 5.2, 6.3], "RPBE": [-0.1, 1.06, 2.4, 4.3, 5.6], "bonds_at_the_saddle": "C–C 2.12 Å", "log10_prefactor": 13.6}, {"step": "Cl* + H* → HCl*", "times": "6", "values": "as above"}, {"step": "HCl* → HCl(g)", "times": "6", "values": "as above"}, {"step": "C* + H* → CH*", "times": "5/3", "rev-vdW-DF2": [-0.1, 1.52, -2.8, 0.0, 2.0], "r²SCAN+rVV10": [-0.07, 1.66, -4.2, -1.2, 1.0], "optB88-vdW": [-0.06, 1.54, -3.0, -0.1, 1.8], "RPBE": [-0.19, 1.47, -2.2, 0.5, 2.4], "bonds_at_the_saddle": "C–H 1.68 Å", "log10_prefactor": 13.4}, {"step": "CH* + H* → CH2*", "times": "10/3", "rev-vdW-DF2": [0.38, 1.14, 1.2, 3.3, 4.8], "r²SCAN+rVV10": [0.44, 1.33, -0.8, 1.6, 3.4], "optB88-vdW": [0.32, 1.15, 1.1, 3.2, 4.7], "RPBE": [1.17, 0.9, 3.0, 4.5], "bonds_at_the_saddle": "C–H 1.63 Å", "log10_prefactor": 13.3}, {"step": "2 CH2* → C2H4*", "times": "5/2", "rev-vdW-DF2": [0.09, 0.79, 3.7, 5.2, 6.3], "r²SCAN+rVV10": [0.14, 0.91, 2.4, 4.1, 5.3], "optB88-vdW": [0.16, 0.86, 2.9, 4.5, 5.7], "RPBE": [0.08, 0.9, 2.5, 4.2, 5.4], "bonds_at_the_saddle": "C–C 2.06 Å", "log10_prefactor": 12.1}, {"step": "C2H4* → C2H4(g)", "times": "5/2", "rev-vdW-DF2": [1.25, 1.25, 4.0, 6.3, 7.8], "r²SCAN+rVV10": [1.45, 1.45, 1.9, 4.5, 6.3], "optB88-vdW": [1.18, 1.18, 4.9, 7.0, 8.4], "RPBE": [0.53, 0.53, 11.8, 12.7, 13.1], "log10_prefactor": 17.3}]}]}, "competing_reactions": {"fastest_steps_of_each_reactant_and_ligand": {"ZrCpCl3*": [{"step": "ZrCpCl3* → ZrCpCl2* + Cl*", "values": "as above"}, {"step": "ZrCpCl3* + Si* → ZrCpCl2* + SiCl*", "rev-vdW-DF2": [-0.65, 0.54, 6.5, 7.5, 8.2], "r²SCAN+rVV10": [-0.71, 0.6, 5.9, 7.0, 7.8], "optB88-vdW": [-0.5, 0.64, 5.4, 6.6, 7.5], "RPBE": [-0.66, 0.5, 7.0, 7.9, 8.6], "bonds_at_the_saddle": "Zr–Cl 2.64 Å, Cl–Si 2.46 Å", "log10_prefactor": 12.3}, {"step": "ZrCpCl3* + SiCl3* → ZrCpCl2* + SiCl4*", "note": "Its top isn't a converged saddle, but is held where a learned potential's was. In DFT further bonds parted beyond its top.", "rev-vdW-DF2": [0.65, 5.4, 6.7, 7.5], "r²SCAN+rVV10": [0.63, 0.77, 4.4, 5.8, 6.8], "optB88-vdW": [0.73, 4.9, 6.2, 7.2], "RPBE": [0.25, 1.04, 1.5, 3.5, 4.8], "log10_prefactor": 12.6}, {"step": "ZrCpCl3* → ZrCpCl3(g)", "rev-vdW-DF2": [1.55, 1.55, 2.5, 5.2, 7.1], "r²SCAN+rVV10": [1.54, 1.54, 2.6, 5.3, 7.1], "optB88-vdW": [1.6, 1.6, 2.1, 4.8, 6.7], "RPBE": [-0.1, 0.0, 13.0, 13.1, 13.1], "log10_prefactor": 18.9}], "Si2Cl6*": [{"step": "Si2Cl6* → Si2Cl6(g)", "rev-vdW-DF2": [0.52, 0.52, 12.1, 12.9, 13.1], "r²SCAN+rVV10": [0.54, 0.54, 11.9, 12.7, 13.1], "optB88-vdW": [0.7, 0.7, 10.3, 11.4, 12.1], "RPBE": [-0.46, 0.0, 13.0, 13.1, 13.1], "log10_prefactor": 17.5}, {"step": "Si2Cl6* → 2 SiCl3*", "values": "as above"}, {"step": "Si2Cl6* → SiCl2SiCl3* + Cl*", "note": "Its top is the highest of several saddles.", "rev-vdW-DF2": [-1.69, 0.19, 10.0, 10.4, 10.6], "r²SCAN+rVV10": [-1.73, 0.26, 9.4, 9.8, 10.2], "optB88-vdW": [-1.56, 0.26, 9.3, 9.8, 10.1], "RPBE": [-0.96, 0.74, 4.3, 5.6, 6.6], "bonds_at_the_saddle": "Si–Cl 2.11 Å", "log10_prefactor": 12.1}], "H2*": [{"step": "H2* → H2(g)", "values": "as above"}, {"step": "H2* → 2 H*", "values": "as above"}, {"step": "H2* + Cl* → HCl* + H*", "rev-vdW-DF2": [1.03, 1.34, -0.4, 2.0, 3.7], "r²SCAN+rVV10": [1.04, 1.4, -1.1, 1.4, 3.2], "optB88-vdW": [1.02, 1.33, -0.3, 2.1, 3.8], "RPBE": [0.92, 1.27, 0.3, 2.6, 4.2], "bonds_at_the_saddle": "H–H 0.87 Å, H–Cl 1.77 Å", "log10_prefactor": 13.8}], "(Cp)*": [{"step": "(Cp)* → cyclo[CCHCHCHCH]* + H*", "values": "as above"}]}, "the_precursor_alone": {"about": "One dose and purge of the precursor on the clean face at 400 °C, in rev-vdW-DF2's simulation.", "gases_given_off_less_taken_up_per_nm2": {"H2(g)": 4.6, "ZrCpCl3(g)": -2.6, "ZrCl4(g)": 1.9}, "left_on_each_nm2": {"Si*": 5.1, "CCC*": 2.2, "Zr(cyclo[CCHCHCHCH])*": 0.65, "C2*": 0.55, "CHCC*": 0.34, "Zr(Cp)*": 0.13}, "one_of_its_routes": "ZrCpCl3(g) → 3/4 ZrCl4(g) + 1/4 Zr(cyclo[CCHCHCHCH])* + 3/4 CCC* + 2 H2(g) + 3/4 C2*", "steps": [{"step": "ZrCpCl3(g) → ZrCpCl3*", "values": "as above"}, {"step": "ZrCpCl3* → ZrCpCl2* + Cl*", "values": "as above"}, {"step": "ZrCpCl2* → ZrCpCl* + Cl*", "values": "as above"}, {"step": "ZrCpCl* → Zr(Cp)* + Cl*", "times": "1/4", "rev-vdW-DF2": [-0.16, 5.6, 6.9, 7.8], "r²SCAN+rVV10": [-0.2, 0.7, 5.5, 6.8, 7.7], "optB88-vdW": [-0.13, 0.67, 5.8, 7.0, 7.9], "RPBE": [-0.24, 0.46, 8.0, 8.9, 9.5], "bonds_at_the_saddle": "Zr–Cl 3.35 Å", "log10_prefactor": 12.9}, {"step": "ZrCpCl* → ZrCl* + (Cp)*", "times": "3/4", "values": "as above"}, {"step": "Zr(Cp)* → Zr(cyclo[CCHCHCHCH])* + H*", "times": "1/4", "rev-vdW-DF2": [0.34, 1.77, -5.3, -2.3, -0.1], "r²SCAN+rVV10": [0.32, 1.88, -6.6, -3.3, -1.0], "optB88-vdW": [0.43, 1.83, -6.0, -2.9, -0.6], "RPBE": [0.74, 2.05, -8.4, -4.8, -2.3], "bonds_at_the_saddle": "C–H 2.03 Å", "log10_prefactor": 13.2}, {"step": "(Cp)* → cyclo[CCHCHCHCH]* + H*", "times": "3/4", "values": "as above"}, {"step": "cyclo[CCHCHCHCH]* → CHCHCHCHC*", "times": "3/4", "values": "as above"}, {"step": "CHCHCHCHC* → CHCHC* + C2H2*", "times": "3/4", "values": "as above"}, {"step": "CHCHC* → CHCC* + H*", "times": "3/4", "values": "as above"}, {"step": "CHCC* → CCC* + H*", "times": "3/4", "values": "as above"}, {"step": "C2H2* → CHC* + H*", "times": "3/4", "values": "as above"}, {"step": "ZrCl* + Cl* → ZrCl2*", "times": "3/4", "rev-vdW-DF2": [-0.06, 0.8, 4.3, 5.8, 6.8], "r²SCAN+rVV10": [-0.02, 0.86, 3.7, 5.2, 6.4], "optB88-vdW": [-0.09, 0.76, 4.8, 6.1, 7.2], "RPBE": [-0.01, 0.59, 6.5, 7.6, 8.4], "bonds_at_the_saddle": "Zr–Cl 3.57 Å", "log10_prefactor": 12.8}, {"step": "ZrCl2* + Cl* → ZrCl3*", "times": "3/4", "rev-vdW-DF2": [0.0, 0.9, 3.4, 5.0, 6.2], "r²SCAN+rVV10": [0.05, 1.07, 1.5, 3.5, 4.9], "optB88-vdW": [-0.07, 0.87, 3.6, 5.2, 6.4], "RPBE": [0.04, 0.98, 2.5, 4.3, 5.6], "bonds_at_the_saddle": "Zr–Cl 3.36 Å", "log10_prefactor": 12.9}, {"step": "ZrCl3* + Cl* → ZrCl4*", "times": "3/4", "rev-vdW-DF2": [0.67, 0.88, 3.5, 5.2, 6.3], "r²SCAN+rVV10": [0.8, 0.85, 3.9, 5.5, 6.6], "optB88-vdW": [0.62, 0.77, 4.7, 6.1, 7.1], "RPBE": [0.74, 0.74, 4.6, 6.1, 7.1], "bonds_at_the_saddle": "Zr–Cl 3.19 Å", "log10_prefactor": 12.9}, {"step": "ZrCl4* → ZrCl4(g)", "times": "3/4", "rev-vdW-DF2": [1.64, 1.64, 0.9, 3.8, 5.8], "r²SCAN+rVV10": [1.64, 1.64, 1.0, 3.8, 5.8], "optB88-vdW": [1.61, 1.61, 1.2, 4.0, 6.0], "RPBE": [-0.02, 0.0, 13.0, 13.1, 13.1], "log10_prefactor": 18.2}, {"step": "CHC* → C2* + H*", "times": "3/4", "values": "as above"}, {"step": "2 H* → H2*", "times": "2", "values": "as above"}, {"step": "H2* → H2(g)", "times": "2", "values": "as above"}]}, "by_thermodynamics": {"about": "Each reactant's most favourable overall reaction by itself or with the film, whatever its rate, among the calculated solids and this network's gases, by rev-vdW-DF2's free energy at 300 °C.", "ZrCpCl3": {"reaction": "21/4 ZrSi2(s) + ZrCpCl3(g) → 11/2 ZrSi(s) + 5 SiC(s) + 3/4 ZrCl4(g) + 5/2 H2(g)", "electronic energy, and free energy at 200, 300 and 400 °C with each gas at 1 bar, in eV": {"rev-vdW-DF2": [-2.06, -3.41, -3.58, -3.75], "r²SCAN+rVV10": [-2.78, -4.14, -4.31, -4.47], "optB88-vdW": [-2.51, -3.87, -4.03, -4.2], "RPBE": [-0.85, -2.2, -2.37, -2.54]}, "agreement": "The functionals agree on the sign at 300 °C, where they differ by up to 1.94 eV, or 54% of its mean size."}, "Si2Cl6": {"reaction": "3/2 ZrSi2(s) + Si2Cl6(g) → 5 Si(s) + 3/2 ZrCl4(g)", "electronic energy, and free energy at 200, 300 and 400 °C with each gas at 1 bar, in eV": {"rev-vdW-DF2": [-1.03, -1.48, -1.57, -1.66], "r²SCAN+rVV10": [-1.08, -1.53, -1.62, -1.71], "optB88-vdW": [-1.55, -2.0, -2.09, -2.18], "RPBE": [-1.4, -1.86, -1.95, -2.04]}, "agreement": "The functionals agree on the sign at 300 °C, where they differ by up to 0.52 eV, or 29% of its mean size."}, "H2": "none"}, "decomposition_in_the_gas": {"method": "Single points in Gaussian bases in our DFT code, on PBE0-D3(BJ) structures, for the single steps that a search with the learned potential OrbMol-v2 found likeliest. Saddles have transition-state theory's rates, and bonds that break without one a ceiling, from rejoining at every collision. The rates are for 10 Pa of the vapour in 100 Pa of N2, and are forward ones alone, so less is lost where the products rejoin. Surfaces, chains and routes of several steps aren't counted, and can be far faster. Against 5 measured rates of silanes' and aluminium alkyls' eliminations at high pressure, the rates were off by a mean factor of 18.1 in ωB97M-V, 19.8 in PBE0-D3(BJ) and 86.0 in r²SCAN-D4. As free-energy barriers, in ωB97M-V, 8 differences between them of over 0.2 eV (0.68 on average) were 29% off, and 100% had the right sign. So ωB97M-V missed our pass mark (tenfold, with differences under 50% off and 85% right in sign). No transition metal's rate was checked, nor the slowing at low pressure. These rates aren't in the simulation.", "ZrCpCl3": {"fastest_at_400_°C": "ZrCpCl3 → ZrCl3 + Cp", "log10 of a ceiling on the calculated channels' forward rate per second at 200, 300 and 400 °C": {"ωB97M-V": [-26.3, -18.4, -12.9], "PBE0-D3(BJ)": [-25.7, -17.9, -12.4], "r²SCAN-D4": [-24.3, -16.7, -11.4], "ωB97M(2)": [-27.6, -19.5, -13.8], "CCSD(T)": [-27.1, -19.1, -13.4]}}, "Si2Cl6": {"fastest_at_400_°C": "Si2Cl6 → SiCl4 + SiCl2", "log10 of the calculated channels' forward rate per second at 200, 300 and 400 °C": {"ωB97M-V": [-7.2, -3.5, -1.0], "PBE0-D3(BJ)": [-7.7, -3.9, -1.3], "r²SCAN-D4": [-7.7, -4.0, -1.3], "ωB97M(2)": [-8.3, -4.4, -1.7], "CCSD(T)": [-8.8, -4.8, -2.1]}}, "H2": {"fastest_at_400_°C": "H2 → 2 H", "log10 of a ceiling on the calculated channels' forward rate per second at 200, 300 and 400 °C": {"ωB97M-V": [-39.8, -31.6, -25.8], "PBE0-D3(BJ)": [-38.0, -30.1, -24.5], "r²SCAN-D4": [-39.4, -31.3, -25.6], "ωB97M(2)": [-39.8, -31.6, -25.8], "CCSD(T)": [-40.2, -31.9, -26.1]}}}}, "simulated_growth": {"about": "Simulated every 25 °C. Growth is the metal's atoms a nm² in the last cycle, and counts from 0.15. It's unlimited, as in chemical vapour deposition, if it's over 30 or if a dose of the precursor by itself still deposits over a quarter as much after 200 to 1,900 s of it, on the shared steps, which lack any traps or routes that this cycle's add. That deposit may then still be changing, by tenfold or more. What one reactant deposits otherwise is named at about that share, and etching is a net loss of the metal. Such rates assume an endless supply of gas. Self-limited growth needn't be saturated, since the cycle may clear the residues that stop a reactant by itself. A window is where growth is self-limited, the metal's share of the deposit is within 9 at.% of the film's, the precursor doesn't go on depositing with its residues, and no foreign solid is named. One is named only if it's favoured at the end of every dose (in unlimited growth, of the precursor's), among the elements and the incomplete set of compounds, nearly all binary, that were calculated. The face also has to hold over one atom a nm² of each of its foreign elements, even if only in whole ligands, so a solid may be favoured within a window too. Of several, the one that gains most for each of its atoms is named, though another may be more stable. All four functionals put every checked deposition from a halide, a carbonyl or RuO4 too far uphill, by about half of its enthalpy's mean size, so a lack of growth, or etching, may be false even where they agree.", "doubt": "The precursor's carbon has no sink in the model's main runs, so any that stays shuts the face, and limits the growth by assumption. A lack of deposition by the precursor alone, or a window's upper end, is therefore no sign that it's stable. In the other limit, if its carbon can also become graphite with no barrier, which may be too easy, the precursor alone first goes on depositing at 450 °C in rev-vdW-DF2. Only bare C atoms and chains become graphite, so any other fragments can jam the face, and delay that by over 100 K.", "rev-vdW-DF2": {"outcomes": {"50 to 250 °C": "no growth of ZrSi2, with solid ZrCl3 favoured", "275 to 325 °C": "no growth of ZrSi2", "350 to 375 °C": "no growth of ZrSi2, with solid SiC favoured", "400 to 600 °C": "no growth of ZrSi2, with solid C favoured", "625 °C": "etching, with solid C favoured", "650 °C": "etching, with solid C favoured; a dose converts or removes nearly all of the main solid within reach, so the amounts may depend on that assumed depth"}, "°C": [100, 150, 200, 250, 300, 350, 400], "Zr in a cycle": [0, 0, 0, -0.0058, 0, 0.0071, 0.12], "Si in a cycle": [0.0085, 0.0083, 0, 0, 0, 0.014, 0.22], "Zr from the precursor alone, with no sink for its carbon": [0, 0, 0, 0, 0, 0, 0], "Zr from the precursor alone, if its residues can form solids, and its carbon graphite, with no barrier": [0, 0, 0, 0, 0.011, 0.0082, 0.016], "still_changing_in_the_last_cycle": "275 °C", "C left in broken ligands by its first dose": [0, 0, 0, 0.0075, 0.15, 1.7, 12], "at_400_°C_where_the_cycles_give_no_growth": {"left_on_each_nm2": {"Si*": 6.6, "CCC*": 1.4, "C*": 1.1, "Zr(cyclo[CCHCHCHCH])*": 0.18}, "most_limiting_step": "2 CH2* → C2H4*, in the dose and purge of H2. Its barrier on the bare face is 0.79 eV. Made ten times faster both ways, it raises the growth a few cycles later from 0.12 to 0.21, the most of 26 tried that pile up no residue. Over the last 20 of 200 more cycles the mean growth is 0.19 with that haste, and 0.12 without."}}, "r²SCAN+rVV10": {"outcomes": {"50 to 75 °C": "no growth of ZrSi2", "100 to 125 °C": "no growth of ZrSi2, with solid SiC favoured", "150 to 375 °C": "no growth of ZrSi2", "400 to 425 °C": "no growth of ZrSi2, with solid SiC favoured", "450 to 650 °C": "self-limited growth, off the film's composition, with solid SiC favoured"}, "°C": [100, 150, 200, 250, 300, 350, 400], "Zr in a cycle": [0, 0, 0, 0, 0, 0, 0.011], "Si in a cycle": [0, 0, 0, 0, 0, 0.0088, 0], "Zr from the precursor alone, with no sink for its carbon": [0, 0, 0, 0, 0, 0, 0], "Zr from the precursor alone, if its residues can form solids, and its carbon graphite, with no barrier": [0, 0, 0, 0, 0, 0.01, 0.0061], "C left in broken ligands by its first dose": [0, 0, 0, 0, 0.022, 0.24, 3.7], "at_400_°C_where_the_cycles_give_no_growth": {"left_on_each_nm2": {"Si*": 6.6, "CCC*": 3.3, "CHCC*": 1.5, "Zr(Cp)*": 0.13}, "most_limiting_step": "ZrCl* → Zr* + Cl*, in the dose and purge of Si2Cl6. Its barrier on the bare face is 1.50 eV. Made ten times faster both ways, it raises the growth a few cycles later from 0.01 to 0.018, the most of 27 tried that pile up no residue. Over the last 20 of 200 more cycles the mean growth is 0.035 with that haste, and 0.019 without. It makes a bare adatom, which real growth may not need."}}, "optB88-vdW": {"outcomes": {"50 to 250 °C": "no growth of ZrSi2, with solid ZrCl3 favoured", "275 to 325 °C": "no growth of ZrSi2", "350 to 375 °C": "no growth of ZrSi2, with solid SiC favoured", "400 to 475 °C": "no growth of ZrSi2, with solid C favoured", "500 to 650 °C": "etching, with solid C favoured; a dose converts or removes nearly all of the main solid within reach, so the amounts may depend on that assumed depth"}, "°C": [100, 150, 200, 250, 300, 350, 400], "Zr in a cycle": [0, 0, 0, 0, 0.0072, 0.051], "Si in a cycle": [0.0074, 0.0072, -0.0052, 0, 0.014, 0.095], "Zr from the precursor alone, with no sink for its carbon": [0, 0, 0, 0, 0, 0, 0], "Zr from the precursor alone, if its residues can form solids, and its carbon graphite, with no barrier": [0, 0, 0, 0, 0.011, 0.0085, 0.057], "where_the_film_loses_almost_only_Si,_which_can't_last": "200 °C", "C left in broken ligands by its first dose": [0, 0, 0, 0.0082, 0.12, 1.2, 11], "at_400_°C_where_the_cycles_give_no_growth": {"left_on_each_nm2": {"Si*": 6.6, "CCC*": 3.4, "C*": 0.57, "CHCC*": 0.37}, "most_limiting_step": "2 CH2* → C2H4*, in the dose and purge of H2. Its barrier on the bare face is 0.86 eV. Made ten times faster both ways, it raises the growth a few cycles later from 0.051 to 0.27, the most of 28 tried that pile up no residue. Over the last 20 of 200 more cycles the mean growth is 0.24 with that haste, and 0.051 without."}}, "RPBE": {"outcomes": {"50 to 650 °C": "no growth of ZrSi2"}, "°C": [100, 150, 200, 250, 300, 350, 400], "Zr in a cycle": [0, 0, 0, 0, 0, 0, 0], "Si in a cycle": [0, 0, 0, 0, 0, 0, 0], "Zr from the precursor alone, with no sink for its carbon": [0, 0, 0, 0, 0, 0, 0], "Zr from the precursor alone, if its residues can form solids, and its carbon graphite, with no barrier": [0, 0, 0, 0, 0, 0, 0], "C left in broken ligands by its first dose": [0, 0, 0, 0, 0, 0, 0], "at_400_°C_where_the_cycles_give_no_growth": {"left_on_each_nm2": {"Si*": 6.6, "C*": 0.34, "Zr(Cp)*": 0.06}, "most_limiting_step": "The face is still slowly filling with C, of which the doses remove less than they bring."}}, "rev-vdW-DF2, if every adsorbate crowds every other": {"50 °C": "no growth of ZrSi2", "75 to 125 °C": "no growth of ZrSi2, with solid SiC favoured", "150 to 350 °C": "no growth of ZrSi2", "375 to 475 °C": "no growth of ZrSi2, with solid C favoured", "500 to 525 °C": "no growth of ZrSi2, with solid ZrC favoured", "550 to 625 °C": "self-limited growth, off the film's composition, with solid ZrC favoured", "650 °C": "no growth of ZrSi2"}, "rev-vdW-DF2, if a metal atom can join or leave the film with one halogen, as at a kink": {"50 to 225 °C": "no growth of ZrSi2, with solid ZrCl3 favoured", "250 to 300 °C": "no growth of ZrSi2", "325 to 350 °C": "no growth of ZrSi2, with solid SiC favoured", "375 to 625 °C": "no growth of ZrSi2, with solid C favoured", "650 °C": "etching, with solid C favoured"}}, "one_simulated_cycle": {"about": "Cycle 59 of rev-vdW-DF2's simulation at 400 °C, on each nm². Only the largest amounts are given.", "doses": [{"dose": "ZrCpCl3", "gases_given_off_less_taken_up": {"H2(g)": 2.5, "ZrCpCl3(g)": -1.4, "ZrCl4(g)": 1.0}, "left_after_its_purge": {"Si*": 6.6, "CCC*": 3.1, "CHCC*": 0.48, "Zr(cyclo[CCHCHCHCH])*": 0.41, "C*": 0.14, "Zr(Cp)*": 0.084}, "change_in_solids": {"ZrSi(s)": 0.081, "ZrSi2(s)": -0.041}}, {"dose": "Si2Cl6", "gases_given_off_less_taken_up": {"H2(g)": 0.26, "ZrCpCl3(g)": 0.21, "Si2Cl6(g)": -0.11}, "left_after_its_purge": {"Si*": 6.6, "CCC*": 3.5, "C*": 0.35, "Zr(cyclo[CCHCHCHCH])*": 0.25, "C2*": 0.16, "CHCC*": 0.12}, "change_in_solids": {"ZrSi2(s)": 0.19, "ZrSi(s)": -0.16}}, {"dose": "H2", "gases_given_off_less_taken_up": {"H2(g)": -5.6, "C2H4(g)": 2.8, "ZrCpCl3(g)": 0.0057}, "left_after_its_purge": {"Si*": 6.6, "CCC*": 1.4, "C*": 1.1, "Zr(cyclo[CCHCHCHCH])*": 0.18, "CHCC*": 0.1, "C2*": 0.1}, "change_in_solids": {"ZrSi(s)": 0.095, "ZrSi2(s)": -0.047}}]}, "simulated_window_up_to_400_°C": {"rev-vdW-DF2": "none", "r²SCAN+rVV10": "none", "optB88-vdW": "none", "RPBE": "none", "agreement": "No functional has one.", "rev-vdW-DF2, if every adsorbate crowds every other": "none", "rev-vdW-DF2, if a metal atom can join or leave the film with one halogen, as at a kink": "none"}}